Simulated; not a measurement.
{"fragment": "C2H5", "formula": "C2H5", "face": "HfSi(210)", "about": "Part of a network of reactions for the thermal atomic layer deposition of HfSi on itself. The slab was cut from the crystal at rev-vdW-DF2's lattice (a = 6.878, b = 3.778, c = 5.234 Å), and is 6.0 Å thick, with its lowest 42% of atoms held and Si outermost. In rev-vdW-DF2 it had the lowest surface energy of 39 endings of 9 low-index faces that aren't polar, each in its smallest cell, at chemical potentials midway between those of the film's equilibria with its two neighbouring solids. In rev-vdW-DF2's tests of this slab with Cl, CO and an adatom, a finer k-mesh than the energies' moved an energy of adsorption by up to 0.004 eV (0.2%), a wider cell (where the site was the same) by 0.009 eV (0.5%), and more held layers by 0.07 eV (4.1%), where the percentages are of those energies' mean size.", "method": "Plane-wave PAW DFT. rev-vdW-DF2 made the structures and vibrations, from starts that learned potentials proposed, and r²SCAN+rVV10, optB88-vdW and RPBE are single points on those structures. optB88-vdW is close kin to rev-vdW-DF2, so their agreement shows little, and RPBE has no dispersion, so it binds large fragments too weakly. A star marks what is adsorbed. Each fragment is alone in its cell on a clean face, where a film that grows is crowded and rough. Energies are electronic, with no zero-point energy unless they say so. The slab is Hf24Si24, with its lowest 20 atoms held, in a cell of 1.07 nm² by 22.5 Å, with a dipole correction. Its k-mesh is 2×2 shifted for structures and 3×3 for energies, which are extrapolated from a Gaussian smearing of 0.2 eV. Each energy had a search for lower electronic states. rev-vdW-DF2's also tested for a magnet, and the other methods have spin only where it found one. Free molecules and solids were relaxed in rev-vdW-DF2 too, in cells and meshes of their own, and each method has one cutoff for them and the slab. Atoms count as bonded within 1.22 times the sum of their covalent radii plus 0.1 Å, and hollows of different stacking aren't told apart. Wavenumbers are with the slab held still, so by the reduced mass the stretch of a bond to one of its atoms is too low, by up to about half where that atom is much the lighter.", "search": "The learned potential PET-MAD relaxed 40 starts, which were made by docking it at random sites. It then tried 16 changes to the lowest. Another learned potential relaxed 96 more starts. DFT relaxed 5 of the proposed structures.", "known_errors": ["Against 9 binding energies of H, O and small molecules on Ru, Rh and Ir, derived from measurements, the mean absolute error was 0.33 eV (29% of the mean size) in rev-vdW-DF2, 0.49 (43%) in r²SCAN+rVV10, 0.33 (29%) in optB88-vdW and 0.29 (25%) in RPBE. In rev-vdW-DF2, all of them were too strong. RPBE's error is mostly that of NH₃ and two alkanes, which it binds too weakly or not at all. In rev-vdW-DF2, 7 differences between them of over 0.2 eV (0.61 on average) were 25% off, and 100% had the right sign. So rev-vdW-DF2 missed our pass mark (0.2 eV and 25%, with differences under 50% off and 85% right in sign). Trends between faces are barely tested. No measured case had a halogen, a precursor or a large ligand, or was on Mo or a compound.", "A random 75 early fragments were searched again, about three times as hard and from another seed. In rev-vdW-DF2 that found a state over 0.1 eV lower (3% of a mean formation energy) in 6 of them, by at most 0.8 eV. The larger ones among them had had about 50 to 65 starts on PET-MAD, where later ones have 112."], "first_starts_that_became_something_else_on_PET-MAD": {"C2H4* + H*": 1}, "formation_energy_eV": {"reaction": "2 CH4(g) → C2H5* + 1.5 H2(g)", "rev-vdW-DF2": 1.13, "r²SCAN+rVV10": 1.25, "optB88-vdW": 1.12, "RPBE": 1.84, "range": "0.72 eV, 54% of their mean size (0.13 eV without RPBE)", "signs": "agree"}, "in_rev-vdW-DF2": {"bonded": "C to 1 Hf and 1 Si; H to 1 Hf", "bonds_to_the_slab_Å": {"C1–Si(s)": [1.99], "C1–Hf(s)": [2.74], "H3–Hf(s)": [2.18]}, "own_bonds_Å": {"C1–H2": 1.1, "C1–H3": 1.14, "C1–C4": 1.53, "C4–H5": 1.1, "C4–H6": 1.1, "C4–H7": 1.1}, "bader_charge_e": -0.64, "bader_charges_e": {"C1": -0.6, "H2": 0.03, "H3": -0.1, "C4": 0.03, "H5": -0.01, "H6": 0.0, "H7": 0.0}, "work_function_eV": {"clean": 4.4, "with_it": 4.01}, "d_band_centre_of_the_bonded_atoms_when_clean_eV": 1.36, "largest_move_of_a_slab_atom_Å": 0.1, "wavenumbers_cm-1": "63 90 185 226 246 445 619 913 974 992 1178 1224 1357 1401 1428 1440 2573 2915 2962 2979 3002", "poses_and_their_eV_above_it_on_the_structures_mesh": [["C to 1 Hf and 1 Si; H to 1 Hf", 0.0], ["C to 2 Hf; C to 1 Hf; H to 1 Hf", 0.04], ["C to 1 Hf (×2); H to 1 Hf", 0.09], ["C to 1 Hf", 0.12]], "structure_Å": "C1 0.00 0.00 1.74; H2 -0.29 0.95 2.21; H3 1.13 0.12 1.67; C4 -0.26 -1.20 2.66; H5 0.00 -2.15 2.17; H6 -1.33 -1.25 2.93; H7 0.33 -1.12 3.59; Hf(s) 1.67 -0.03 -0.43; Si(s) -1.08 -0.11 0.08"}, "run_times": ["a search for a fragment's poses with the learned potential PET-MAD (55 atoms): 167 s on 16 vCPUs (Intel Xeon).", "relaxations with a learned potential, and not DFT (55 atoms): 19 s on one shared H100.", "rev-vdW-DF2 relaxation of a slab, 6 runs (48 to 55 atoms): 63 to 165 s each on 16 vCPUs (AMD EPYC, Intel Xeon).", "rev-vdW-DF2 single point on a slab, with a search for lower electronic states, 4 runs (48 to 55 atoms): 25 to 540 s each on 16 vCPUs (AMD EPYC, Intel Xeon).", "r²SCAN+rVV10 single point on a slab, with a search for lower electronic states, 2 runs (48 to 55 atoms): 90 to 298 s each on 16 vCPUs (AMD EPYC, Intel Xeon).", "optB88-vdW single point on a slab, with a search for lower electronic states, 2 runs (48 to 55 atoms): 50 to 78 s each on 16 vCPUs (AMD EPYC, Intel Xeon).", "RPBE single point on a slab, with a search for lower electronic states, 2 runs (48 to 55 atoms): 24 to 111 s each on 16 vCPUs (AMD EPYC, Intel Xeon).", "rev-vdW-DF2 force constants of an adsorbate by finite differences in the DFT code, 2 runs (55 atoms): 204 to 314 s each on 16 vCPUs (AMD EPYC)."]}